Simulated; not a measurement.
{"formula": "WSe2", "space_group": "P-6m2", "property": "electronic permittivity and Born charges", "method": {"name": "HSE06 perturbation theory, with the ions held, on the structure from r²SCAN+rVV10", "program": "dft", "known_error": "In our tests of HSE06 on 19 crystals without moments, the electronic permittivity was typically 2% from the measured one, and at worst 35% too low."}, "notes": ["Those differ slightly, which adds to the error of any difference between the runs, and can by itself fail a check.", "The indices and the reflectance, at normal incidence, hold well below the gap and above the vibrations, and the polarisability is by Clausius and Mossotti's relation. A single permittivity is a mean over directions, and the single index and the reflectance follow from the mean electronic permittivity. The principal indices are listed lowest first, and the birefringence is their spread.", "Tensors have x along a and y in the plane of a and b, and a Born tensor is that of the atom at its site's listed position, with a row for each direction of the field. An element's sites are numbered in the structure's order.", "The structure's stability wasn't tested in HSE06.", "The values leave out spin–orbit coupling.", "The remaining notes are on the crystal's structure and ground state.", "The gap in r²SCAN+rVV10 is typically 20 to 30% too narrow, by our tests."], "caution": "Some of these results are doubtful; see the notes after them.", "values": {"electronic_permittivity": 10.8, "refractive_index": 3.28, "principal_refractive_indices": [2.306, 3.676, 3.676], "birefringence": 1.37, "reflectance_below_the_gap": 0.284, "electronic_polarisability_Å3_per_formula_unit": 11.7, "electronic_permittivity_tensor": [[13.5, 0, 0], [0, 13.5, 0], [0, 0, 5.32]], "born_charges_e": [{"site": "W1", "mean": -1.0, "tensor": [[-1.23, 0, 0], [0, -1.23, 0], [0, 0, -0.52]]}, {"site": "W2", "mean": -0.98, "tensor": [[-1.21, 0, 0], [0, -1.21, 0], [0, 0, -0.5]]}, {"site": "Se1", "mean": 0.49, "tensor": [[0.61, 0, 0], [0, 0.61, 0], [0, 0, 0.25]]}, {"site": "Se2", "mean": 0.48, "tensor": [[0.6, 0, 0], [0, 0.6, 0], [0, 0, 0.24]]}, {"site": "Se3", "mean": 0.5, "tensor": [[0.62, 0, 0], [0, 0.62, 0], [0, 0, 0.26]]}]}, "measured": ["Measured on WSe2 (P63/mmc): refractive index 4.5.", "Measured on WSe2 (P63/mmc): refractive index 4.5 (at 589 nm, only one index listed).", "Measured on WSe2 (layered, uniaxial, P63/mmc): size of the birefringence 1.34 (at 1550 nm, optically negative, spectroscopic ellipsometry)."], "structure": {"cell": {"a": 3.299, "c": 20.329}, "sites": [["W", "1a", 0, 0, 0], ["W", "2h", "1/3", "2/3", 0.3234], ["Se", "2g", 0, 0, 0.2415], ["Se", "2g", 0, 0, 0.4053], ["Se", "2h", "1/3", "2/3", 0.0819]], "relaxed_in": "r²SCAN+rVV10", "starting_structure": "a calculated one from the Alexandria database"}, "ground_state": {"method": "r²SCAN+rVV10", "program": "dft", "energy_above_hull_meV_per_atom": 9, "magnetic_order": "none"}, "notes_on_the_results": {"notes": ["The field's k-mesh was a little too coarse. So HSE06's response is corrected by two thirds of the change that r²SCAN shows from that mesh to a converged one, since HSE06's electronic permittivity changed by about that share in our tests. Uncorrected, the mean electronic permittivity is 10.50.", "Where the gap without exact exchange is narrow or closed, as it is here, HSE06's electronic permittivity can be far off.", "The remaining notes are on the crystal's structure and ground state.", "In a separate calculation of its elastic constants at 0 K, a strain lowered the structure's energy, so it came out mechanically unstable. These values are for it undistorted.", "The crystal lies 9 meV per atom above another structure of this formula, a measured one (COD 9012193) in space group P6_3/mmc."]}, "run_times": {"this_property": ["HSE06 single point (9 atoms, 27 k-points): 12 s on 16 vCPUs (AMD EPYC).", "HSE06 DFPT permittivity and Born charges with their ground state (9 atoms, 27 k-points): 4.2 min on 16 vCPUs (AMD EPYC).", "r²SCAN DFPT permittivity and Born charges with their ground state (9 atoms, 27 k-points): 79 s on 4 vCPUs (AMD EPYC).", "r²SCAN DFPT permittivity and Born charges with their ground state (9 atoms, 128 k-points, 242-point k-mesh for the density and further k-points of its own for the field's response): 48 s on 16 vCPUs (AMD EPYC).", "Together these used 88 vCPU-minutes."]}}